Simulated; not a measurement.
{"material": "amorphous SiO₂/largely crystalline HfO₂ with an oxide layer of 75% Lu and 25% Ge", "family": "dipole layers between amorphous silica and largely crystalline hafnia", "design": {"dopant": "Ge", "codopant": "Lu", "share": 75}, "added_cations_1e14_per_cm2": {"Ge": 1.81, "Lu": 5.44}, "method": "Learned potentials made this structure. NEP89 quenched the two films, and PET-MAD relaxed them, and then, with every mass set to 25 u, melted the middle of the stack at 5000 K, held it at 3200 K for 4.5 ps, cooled it to 1400 K in 9 ps and then to 100 K, and relaxed it. r²SCAN at 500 eV (PAW, Γ point, dipole correction) then relaxed it for up to 12 steps, towards 0.12 eV/Å. Atoms tagged 0 stayed where the potentials put them, and those tagged 2 moved as one body. The undoped stacks' and crystalline oxides' values were calculated beforehand in the DFT code, with the same PAW files. A threshold shift is the vacuum step of a blank, which is the same stack with a layer of HfO₂, less this stack's.", "check_against_measurements": "This method missed its check: for six elements, differences between mean shifts were 0.32 V off, where 0.25 was allowed and predicting no change gives 0.44. That supports a large change's direction, and not its size. The other quantities are unchecked. No measured shift was compared for Ge. No measured shift was compared for Lu.", "limits": "There is no silicon channel, gate metal or fixed charge, and the layer was put at the interface by hand. The potentials have no explicit long-range electrostatics. PET-MAD's energies favour large dipoles more than r²SCAN's do, so it probably exaggerates differences between layers. The slab's free faces can set its gap. The melt's height is fixed by an assumed volume for each oxide, which the added thickness mostly repeats.", "note": "This is one small glass. Its step scatters from glass to glass by 0.6 to 1.2 V, depending on the layer, so only the mean of many is a prediction. A state's shares are as the DFT code divides it among the atoms, and another division would give other shares.", "zero_of_the_shifts": "The blank only adds HfO₂ to HfO₂, which should shift nothing, yet its vacuum step lies 0.26 ± 0.05 V from that of the stack with no layer, for an unknown cause. So the zero of these shifts is unsure by about that much, and those from the blank were mostly more negative than the measured ones. This layer's mean shift is negative from the blank and positive from the stack with no layer, so the calculation doesn't show which way it moves a threshold.", "threshold_shift_of_all_cells_V": {"mean": -0.256, "standard_error": 0.082, "cells": 127, "mean_from_the_stack_with_no_layer": 0.015}, "r2SCAN": {"vacuum_step_hafnia_less_silica_eV": -2.138, "slab_gap_eV": 3.76, "highest_filled_state_shares": {"Si": 0.02, "O": 0.92, "Hf": 0.02, "Lu": 0.05, "Ge": 0.0}, "lowest_empty_state_shares": {"Si": 0.0, "O": 0.4, "Hf": 0.57, "Lu": 0.0, "Ge": 0.02}, "threshold_shift_V": 0.522, "largest_force_left_eV_per_angstrom": 0.096, "dopants": {"Ge": {"effective_coordination_number": 3.98, "oxygen_bond_angstrom": 1.746, "share_of_its_oxygens_on_Si": 0.25, "share_of_its_oxygens_on_Hf": 0.75}, "Lu": {"effective_coordination_number": 4.46, "oxygen_bond_angstrom": 2.157, "share_of_its_oxygens_on_Si": 0.62, "share_of_its_oxygens_on_Hf": 0.42}}, "Si_O_Si_bridges": 38, "oxygens_on_one_Si": 20, "O_O_bonds": 0}, "structure_from_the_learned_potentials": {"cell_angstrom": [10.5, 10.5, 29.0], "elements": "Si O Si O O O O O O Si O O O O Si Si O Si O Si O O O O Si O Si Si O O Si O O Si Si Si O O O Si O Si O O O Si Si Si Si O O O O O O O O O O O Si Si O O Si O O Si O O O O Hf O O O O O O O O O O O Hf Hf Hf O Hf O O O O O Hf Hf O O Hf O Hf O O O Hf O O O O Hf Hf O O Hf O O O O Hf Hf O O Hf Hf O O Hf O O Hf O O O Hf Hf O O O Hf O Hf O Hf O O O O Lu Ge O Lu O Lu O Lu O O O O O O Lu O Ge Lu", "tags": "111010101100101011100001100001100000100110101101111001101110001000011100111121222112111212221112212122221211222122212111211211122111122112212222111111111111111111111", "positions_angstrom": [[9.019, 8.876, 10.851], [10.47, 1.312, 10.522], [4.022, 9.838, 11.531], [9.895, 1.526, 6.208], [7.642, 2.77, 12.943], [2.95, 8.216, 5.486], [9.356, 3.961, 17.278], [3.954, 6.67, 8.911], [8.886, 7.602, 15.238], [0.729, 2.74, 14.788], [7.539, 0.433, 5.44], [5.524, 9.154, 5.411], [3.905, 8.727, 12.825], [8.316, 4.594, 7.852], [8.844, 2.575, 16.548], [4.426, 3.384, 8.734], [9.678, 6.388, 18.092], [7.268, 4.336, 9.077], [2.108, 2.591, 10.422], [0.412, 2.685, 6.751], [1.203, 8.597, 7.397], [1.874, 0.763, 8.376], [1.94, 2.366, 6.335], [7.467, 5.69, 9.912], [6.761, 6.917, 10.66], [10.326, 4.081, 6.186], [7.068, 9.426, 5.881], [8.041, 10.284, 8.481], [0.317, 2.795, 8.38], [6.134, 7.903, 9.512], [3.206, 9.404, 14.173], [9.375, 7.399, 7.432], [2.1, 6.208, 6.98], [9.219, 7.242, 5.814], [4.06, 9.236, 6.141], [2.875, 1.327, 7.186], [0.404, 2.406, 13.209], [3.12, 4.274, 8.406], [8.546, 5.795, 5.489], [7.555, 3.805, 14.2], [9.813, 9.414, 12.176], [1.636, 7.568, 6.208], [7.991, 7.738, 11.372], [5.764, 4.244, 8.381], [7.527, 3.131, 10.173], [3.191, 3.333, 11.379], [8.265, 1.59, 6.317], [4.6, 8.121, 9.072], [1.215, 5.632, 11.171], [4.534, 3.194, 10.335], [8.049, 10.012, 10.085], [0.289, 7.352, 5.281], [3.415, 0.221, 6.142], [1.038, 6.81, 12.251], [3.85, 8.922, 10.224], [9.588, 9.929, 8.145], [5.641, 6.368, 11.643], [5.361, 0.22, 11.545], [2.059, 1.978, 15.267], [7.849, 1.303, 7.895], [10.303, 8.498, 8.195], [2.657, 5.803, 8.455], [1.53, 6.036, 9.598], [7.112, 9.356, 7.513], [8.732, 4.411, 6.308], [4.313, 8.902, 7.692], [8.168, 8.371, 5.28], [1.082, 1.798, 9.428], [2.684, 0.205, 11.625], [10.145, 8.242, 9.814], [4.19, 2.051, 7.831], [7.878, 3.098, 5.815], [2.359, 3.9, 19.657], [3.942, 5.418, 15.303], [2.615, 6.98, 17.63], [4.685, 2.804, 16.082], [0.74, 4.223, 23.719], [0.629, 0.533, 20.014], [4.242, 4.224, 23.719], [0.742, 9.473, 23.72], [9.494, 1.814, 21.71], [0.642, 8.152, 20.011], [5.904, 4.509, 18.411], [7.742, 9.472, 23.719], [5.957, 2.847, 19.638], [6.956, 7.627, 15.926], [4.026, 8.828, 17.234], [4.243, 9.472, 23.719], [2.575, 7.334, 19.577], [5.993, 9.789, 21.9], [5.99, 1.816, 21.71], [9.493, 9.789, 21.899], [6.14, 4.583, 14.24], [4.465, 8.143, 19.247], [9.552, 4.648, 19.231], [2.491, 8.322, 23.29], [4.239, 7.032, 23.657], [6.109, 7.552, 14.288], [9.493, 3.072, 23.292], [8.894, 4.708, 14.228], [4.242, 5.657, 22.189], [7.744, 4.223, 23.72], [7.744, 7.03, 23.66], [4.244, 1.782, 23.667], [5.58, 4.6, 16.297], [2.492, 4.541, 21.901], [3.958, 5.74, 20.029], [2.368, 9.296, 18.591], [9.493, 4.536, 21.897], [5.992, 3.072, 23.293], [9.493, 8.321, 23.291], [7.928, 0.409, 20.148], [0.742, 7.03, 23.664], [4.244, 0.41, 22.194], [2.486, 7.068, 21.706], [4.028, 2.952, 19.94], [0.743, 1.782, 23.665], [3.611, 0.256, 16.977], [2.241, 5.562, 16.252], [5.823, 6.56, 19.153], [2.494, 1.82, 21.712], [9.597, 9.402, 18.379], [9.4, 1.632, 19.618], [2.492, 3.074, 23.294], [0.934, 5.547, 20.052], [8.648, 1.427, 17.671], [9.122, 7.628, 19.544], [5.994, 4.54, 21.902], [5.993, 7.065, 21.708], [9.501, 5.717, 15.883], [7.945, 5.879, 20.038], [2.401, 4.284, 17.777], [8.153, 3.236, 19.741], [7.744, 0.407, 22.192], [0.742, 5.659, 22.19], [7.271, 8.125, 18.957], [9.958, 2.025, 15.544], [7.742, 1.78, 23.662], [0.744, 0.409, 22.193], [5.91, 1.325, 18.56], [7.744, 5.656, 22.19], [9.496, 7.065, 21.708], [5.992, 8.322, 23.29], [2.493, 9.793, 21.902], [6.024, 9.278, 16.752], [0.768, 6.729, 15.453], [7.454, 5.679, 16.335], [4.671, 6.474, 13.418], [3.67, 1.45, 15.724], [0.808, 4.273, 15.333], [0.865, 0.452, 12.396], [1.571, 9.512, 13.951], [0.128, 7.912, 13.737], [3.473, 8.321, 15.346], [7.21, 10.267, 18.22], [10.45, 4.647, 11.164], [7.498, 2.972, 15.687], [3.975, 2.764, 12.637], [0.396, 3.109, 19.504], [3.964, 0.336, 14.354], [2.638, 4.837, 11.648], [9.345, 3.025, 11.481], [5.376, 6.759, 17.193], [0.733, 9.61, 19.018], [5.856, 2.181, 11.794]]}, "structure_after_r2SCAN": {"cell_angstrom": [10.5, 10.5, 29.0], "elements": "Si O Si O O O O O O Si O O O O Si Si O Si O Si O O O O Si O Si Si O O Si O O Si Si Si O O O Si O Si O O O Si Si Si Si O O O O O O O O O O O Si Si O O Si O O Si O O O O Hf O O O O O O O O O O O Hf Hf Hf O Hf O O O O O Hf Hf O O Hf O Hf O O O Hf O O O O Hf Hf O O Hf O O O O Hf Hf O O Hf Hf O O Hf O O Hf O O O Hf Hf O O O Hf O Hf O Hf O O O O Lu Ge O Lu O Lu O Lu O O O O O O Lu O Ge Lu", "tags": "111010101100101011100001100001100000100110101101111001101110001000011100111121222112111212221112212122221211222122212111211211122111122112212222111111111111111111111", "positions_angstrom": [[8.93, 8.833, 10.828], [10.417, 1.262, 10.47], [3.882, 9.758, 11.506], [9.895, 1.526, 6.208], [7.56, 2.551, 12.849], [2.95, 8.216, 5.486], [9.059, 3.735, 17.131], [3.954, 6.67, 8.911], [8.59, 7.422, 15.1], [0.512, 2.577, 14.71], [7.539, 0.433, 5.44], [5.524, 9.154, 5.411], [3.684, 8.588, 12.73], [8.316, 4.594, 7.852], [8.601, 2.343, 16.398], [4.426, 3.384, 8.734], [9.364, 6.149, 17.948], [7.263, 4.329, 9.064], [2.031, 2.593, 10.419], [0.412, 2.685, 6.751], [1.203, 8.597, 7.397], [1.874, 0.763, 8.376], [1.94, 2.366, 6.335], [7.46, 5.677, 9.908], [6.7, 6.879, 10.64], [10.326, 4.081, 6.186], [7.068, 9.426, 5.881], [8.041, 10.284, 8.481], [0.317, 2.795, 8.38], [6.108, 7.914, 9.522], [2.982, 9.223, 14.091], [9.375, 7.399, 7.432], [2.1, 6.208, 6.98], [9.219, 7.242, 5.814], [4.06, 9.236, 6.141], [2.875, 1.327, 7.186], [0.212, 2.33, 13.125], [3.12, 4.274, 8.406], [8.546, 5.795, 5.489], [7.362, 3.593, 14.077], [9.684, 9.371, 12.165], [1.636, 7.568, 6.208], [7.918, 7.694, 11.385], [5.764, 4.244, 8.381], [7.486, 3.108, 10.132], [3.131, 3.278, 11.368], [8.265, 1.59, 6.317], [4.581, 8.12, 9.061], [1.189, 5.598, 11.155], [4.481, 3.158, 10.334], [7.99, 9.991, 10.077], [0.289, 7.352, 5.281], [3.415, 0.221, 6.142], [1.027, 6.762, 12.255], [3.749, 8.898, 10.168], [9.588, 9.929, 8.145], [5.536, 6.293, 11.546], [5.255, 0.082, 11.58], [1.849, 1.799, 15.123], [7.849, 1.303, 7.895], [10.303, 8.498, 8.195], [2.657, 5.803, 8.455], [1.529, 6.026, 9.604], [7.112, 9.356, 7.513], [8.732, 4.411, 6.308], [4.313, 8.902, 7.692], [8.168, 8.371, 5.28], [1.047, 1.77, 9.412], [2.572, 0.163, 11.576], [10.087, 8.223, 9.813], [4.19, 2.051, 7.831], [7.878, 3.098, 5.815], [2.047, 3.654, 19.454], [3.668, 5.202, 15.101], [2.331, 6.765, 17.486], [4.45, 2.588, 15.985], [0.41, 3.938, 23.54], [0.294, 0.253, 19.849], [3.912, 3.939, 23.54], [0.411, 9.188, 23.541], [9.163, 1.529, 21.531], [0.307, 7.909, 19.847], [5.601, 4.273, 18.233], [7.411, 9.186, 23.54], [5.632, 2.61, 19.453], [6.648, 7.422, 15.758], [3.724, 8.608, 17.112], [3.913, 9.187, 23.54], [2.258, 7.1, 19.422], [5.662, 9.504, 21.721], [5.66, 1.531, 21.531], [9.163, 9.504, 21.72], [5.914, 4.297, 14.065], [4.147, 7.898, 19.117], [9.234, 4.392, 19.072], [2.161, 8.037, 23.111], [3.908, 6.747, 23.478], [5.744, 7.263, 14.175], [9.162, 2.787, 23.113], [8.663, 4.542, 14.107], [3.912, 5.372, 22.01], [7.414, 3.938, 23.541], [7.414, 6.746, 23.481], [3.913, 1.497, 23.488], [5.299, 4.403, 16.09], [2.161, 4.256, 21.722], [3.622, 5.478, 19.857], [2.055, 9.066, 18.461], [9.162, 4.251, 21.718], [5.662, 2.787, 23.114], [9.162, 8.036, 23.112], [7.624, 0.119, 19.976], [0.412, 6.745, 23.485], [3.913, 0.125, 22.015], [2.156, 6.783, 21.527], [3.704, 2.698, 19.772], [0.412, 1.496, 23.486], [3.287, 0.044, 16.873], [1.986, 5.389, 16.08], [5.51, 6.309, 18.979], [2.164, 1.534, 21.533], [9.278, 9.14, 18.172], [9.084, 1.375, 19.452], [2.162, 2.789, 23.115], [0.607, 5.281, 19.886], [8.366, 1.181, 17.495], [8.79, 7.386, 19.386], [5.663, 4.255, 21.723], [5.663, 6.78, 21.529], [9.22, 5.559, 15.775], [7.618, 5.627, 19.864], [2.125, 4.088, 17.597], [7.831, 2.973, 19.581], [7.413, 0.122, 22.013], [0.411, 5.374, 22.011], [6.951, 7.889, 18.785], [9.762, 1.806, 15.439], [7.412, 1.496, 23.483], [0.413, 0.124, 22.014], [5.611, 1.077, 18.398], [7.414, 5.371, 22.011], [9.165, 6.78, 21.529], [5.662, 8.037, 23.111], [2.163, 9.508, 21.724], [5.699, 9.061, 16.593], [0.487, 6.567, 15.348], [7.162, 5.482, 16.183], [4.303, 6.276, 13.155], [3.436, 1.24, 15.633], [0.544, 4.098, 15.26], [0.743, 0.377, 12.356], [1.361, 9.393, 13.892], [-0.1, 7.804, 13.672], [3.18, 8.098, 15.233], [6.924, 10.032, 18.024], [10.44, 4.608, 11.148], [7.276, 2.734, 15.528], [3.871, 2.654, 12.618], [0.075, 2.843, 19.315], [3.782, 0.128, 14.287], [2.634, 4.814, 11.665], [9.285, 2.986, 11.429], [5.068, 6.549, 17.041], [0.404, 9.35, 18.823], [5.754, 2.049, 11.764]]}, "run_times": ["melt and quench of 2 cells with the learned potential PET-MAD, 64 runs (165 atoms): 2,014 to 6,081 s each on 4 vCPUs (AMD EPYC, Intel Xeon).", "r²SCAN relaxation, 128 runs (165 atoms): 111 to 1,196 s each on 16 vCPUs (AMD EPYC, Intel Xeon).", "HSE06 single point, 4 runs (165 atoms): 721 to 975 s each on 16 vCPUs (AMD EPYC, Intel Xeon)."]}